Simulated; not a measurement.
{"formula": "C9H9N3O5", "space_group": "P-1", "property": "Bader charges", "method": {"name": "r²SCAN+rVV10, with Bader's analysis of the density", "program": "our DFT code", "known_error": "In our tests on over 100 crystals, our DFT code's and VASP's mean charges of an element differed by 0.01 e in the median, and by about 0.3 e at most, in perchlorates, where our DFT code's match a calculation with all the electrons."}, "notes": ["Sites are numbered by element in the order of the structure's list, and are given only where an element's atoms differ by 0.05 e or more.", "A Bader charge is not an oxidation state: in a salt it's usually smaller, and in an alloy it also counts how the atoms share the space.", "Our own script averages the atoms' charges, and gives any maximum of the density on a bond between two like atoms of a non-metal or metalloid to those atoms.", "The remaining notes are on the crystal's structure and ground state.", "In a crystal of molecules, the gap in r²SCAN+rVV10 was typically 35 to 45% narrower than by G₀W₀ in our tests."], "values": {"mean_charges_e": {"C": 0.28, "H": 0.13, "O": -0.63, "N": -0.18}, "charges_of_unlike_sites_e": {"C1": -0.03, "C2": 0.37, "C3": 0.02, "C4": 0.07, "C5": 0.24, "C6": 0.03, "C7": 1.57, "C8": 0.24, "C9": 0.02, "H1": 0.03, "H2": 0.18, "H3": 0.04, "H4": 0.5, "H5": 0.01, "H6": 0.04, "H7": 0.14, "H8": 0.06, "H9": 0.15, "O1": -0.48, "O2": -0.47, "O3": -0.46, "O4": -1.24, "O5": -0.49, "N1": -1.31, "N2": 0.38, "N3": 0.39}, "mean_basin_volumes_Å3": {"C": 9.0, "H": 5.8, "O": 16.3, "N": 8.9}}, "structure": {"cell": {"a": 4.745, "b": 9.993, "c": 10.656, "alpha": 103.88, "beta": 97.66, "gamma": 93.01}, "sites": [["C", "2i", 0.0081, 0.4353, 0.3138], ["C", "2i", 0.0436, 0.2827, 0.3023], ["C", "2i", 0.0539, 0.8606, 0.3492], ["C", "2i", 0.0969, 0.1745, 0.8851], ["C", "2i", 0.0834, 0.8882, 0.2295], ["C", "2i", 0.1705, 0.2319, 0.6451], ["C", "2i", 0.2332, 0.2621, 0.52], ["C", "2i", 0.3146, 0.2677, 0.8756], ["C", "2i", 0.3573, 0.2966, 0.7585], ["H", "2i", 0.0197, 0.4591, 0.2198], ["H", "2i", 0.0715, 0.1515, 0.9772], ["H", "2i", 0.1188, 0.7821, 0.7736], ["H", "2i", 0.1886, 0.7596, 0.5533], ["H", "2i", 0.2005, 0.5402, 0.6586], ["H", "2i", 0.1749, 0.4994, 0.3875], ["H", "2i", 0.2027, 0.9127, 0.4353], ["H", "2i", 0.2541, 0.2582, 0.2786], ["H", "2i", 0.4683, 0.631, 0.2456], ["O", "2i", 0.2734, 0.5982, 0.0173], ["O", "2i", 0.3365, 0.0122, 0.1176], ["O", "2i", 0.4416, 0.3279, 0.0994], ["O", "2i", 0.4816, 0.2987, 0.5113], ["O", "2i", 0.4916, 0.0324, 0.3225], ["N", "2i", 0.013, 0.2454, 0.4241], ["N", "2i", 0.3201, 0.9853, 0.2228], ["N", "2i", 0.5085, 0.3376, 0.995]], "relaxed_in": "r²SCAN+rVV10", "starting_structure": "a measured one from the Crystallography Open Database"}, "ground_state": {"method": "r²SCAN+rVV10", "program": "our DFT code", "energy_above_hull_meV_per_atom": 439, "magnetic_order": "none"}, "notes_on_the_results": {"notes": ["The remaining notes are on the crystal's structure and ground state.", "Its volume ends 9% smaller than in the measured structure from which it began. The calculation leaves out thermal and zero-point expansion."]}, "run_times": {"this_property": ["Our DFT code, r²SCAN+rVV10 single point with Bader charges (52 atoms, 90 k-points): 28 s on 16 vCPUs (Intel Xeon)."]}}